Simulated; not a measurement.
{"formula": "HfSbTe", "space_group": "Immm", "property": "Bader charges", "method": {"name": "r²SCAN+rVV10, with Bader's analysis of the density", "program": "our DFT code", "known_error": "In our tests on over 100 crystals, our DFT code's and VASP's mean charges of an element differed by 0.01 e in the median, and by about 0.3 e at most, in perchlorates, where our DFT code's match a calculation with all the electrons."}, "notes": ["A Bader charge is not an oxidation state: in a salt it's usually smaller, and in an alloy it also counts how the atoms share the space.", "Our own script averages the atoms' charges, and gives any maximum of the density on a bond between two like atoms of a non-metal or metalloid to those atoms.", "Electrons between the atoms, as in an electride, count as an atom's unless the density has a maximum there.", "The values leave out spin–orbit coupling."], "values": {"mean_charges_e": {"Hf": 1.61, "Sb": -0.74, "Te": -0.87}, "mean_basin_volumes_Å3": {"Hf": 15.0, "Sb": 28.6, "Te": 31.6}}, "structure": {"cell": {"a": 3.886, "b": 5.757, "c": 13.444}, "sites": [["Hf", "4i", 0, 0, 0.3719], ["Sb", "4g", 0, 0.2429, 0], ["Te", "4j", 0.5, 0, 0.2093]], "relaxed_in": "r²SCAN+rVV10", "starting_structure": "a calculated one from the Alexandria database"}, "ground_state": {"method": "r²SCAN+rVV10", "program": "our DFT code", "energy_above_hull_meV_per_atom": 0, "magnetic_order": "none"}, "notes_on_the_results": {"notes": ["The remaining notes are on the crystal's structure and ground state.", "Spin–orbit coupling takes the ground state's density of states at the Fermi level from 0.15 to 0.11 per eV per atom."]}, "run_times": {"this_property": ["Our DFT code, r²SCAN+rVV10 single point with Bader charges (6 atoms, 588 k-points): 32 s on 4 vCPUs (AMD EPYC)."]}}